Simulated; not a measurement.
{"formula": "NiSeO2", "space_group": "C2", "property": "refractive index and optical absorption", "method": {"name": "r²SCAN+U+rVV10 by independent particles, moved to HSE06's gap, without excitons, local fields, phonons or spin–orbit coupling", "program": "dft", "known_error": "We have no test on magnets, and in our tests on 54 other crystals with direct gaps over 1.2 eV, it missed the refractive index measured below the gap by 3% on average."}, "notes": ["In a magnet one shift for all transitions is crude, and those within an ion's own shell, which colour many such crystals, are missing. Local fields would lower the index and the absorption most for light polarised perpendicular to its layers. In our tests on four layered semiconductors, that index less the one within the layers was 0.2 to 0.6 too high, so a large birefringence may be half the real one, and a small one many times too small or of the wrong sign.", "The onsets share the error of HSE06's gap. In our tests on 44 magnetic insulators of 3d metals, HSE06 missed the measured gap, mostly an edge of absorption, by 0.7 eV on average, and was usually too wide.", "The remaining notes are on the crystal's structure and ground state.", "In our tests on oxides of divalent Mn or Ni, the gap in r²SCAN with a U was mostly too narrow, by up to 1.8 eV.", "r²SCAN+U+rVV10 can choose the wrong magnetic order, or give one to a crystal that really has none."], "structure": {"cell": {"a": 11.923, "b": 4.365, "c": 4.9, "beta": 113.22}, "sites": [["Ni", "2a", 0, 0, 0], ["Ni", "2b", 0, 0.3755, 0.5], ["Se", "4c", 0.1518, 0.7271, 0.6578], ["O", "4c", 0.1, 0.0694, 0.7664], ["O", "4c", 0.1431, 0.8248, 0.3095]], "relaxed_in": "r²SCAN+U+rVV10 (U = 2.4 eV on Ni)", "starting_structure": "a calculated one from the Alexandria database"}, "values": {"refractive_index_at_long_wavelengths": 2.39, "electronic_permittivity": 5.7, "refractive_index_at_589_nm": 2.73, "refractive_index_at_589_nm_by_polarisation": {"at 13° from c": 2.45, "at 10° from a": 2.84, "along b": 2.89}, "birefringence_at_long_wavelengths": 0.251, "birefringence_at_589_nm": 0.447, "abbe_number": null, "onset_of_direct_absorption_at_1_per_μm_eV": 2.45, "onset_above_band_gap_eV": 0.41, "onset_of_direct_absorption_at_10_per_μm_eV": 2.58, "direct_absorption_at_589_nm_per_μm": 0, "efficiency_of_an_ideal_solar_cell_0.5_μm_thick_by_direct_absorption_percent": 10.9}, "ground_state": {"method": "r²SCAN+U+rVV10", "program": "dft", "energy_above_hull_meV_per_atom": 392, "magnetic_order": "antiferromagnetic"}, "notes_on_the_results": {"notes": ["Every transition is moved up by 0.89 eV, which makes the least direct gap 2.42 eV, as in HSE06. The band gap in HSE06 is 2.04 eV, and without phonons nothing is absorbed between the two.", "The transition across r²SCAN+U+rVV10's least direct gap is weak: its Kane energy 2|p|²/m is 0.13 eV, as a mean over polarisations. No transition at that point up to 3.0 eV higher has a mean Kane energy of 1 eV.", "Some polarisation reaches 1 per μm at 2.42 eV, and at 2.57 eV all of them do, a spread of 0.15 eV. The first polarisation lies at 3° from a and the last along b, 90° apart.", "Up to 9 eV, the mean ε₂, smoothed by 0.1 eV, has peaks of 8.0 at 3.0 eV, 4.0 at 3.7 eV and 3.7 at 5.3 eV.", "The mean index rises by 0.8435 from 656 to 486 nm, for an Abbe number of 2.1, which doesn't count, since the crystal absorbs at or near those wavelengths.", "Sunlight (AM1.5G) offers 13.8 mA/cm² above the band gap of 2.04 eV, of which a film 500 nm thick on a mirror, with no reflection at its front, absorbs 6.9 by direct transitions. With only the radiative loss of a perfect absorber with that gap, a film's efficiency would be 10.9%. With so indirect a gap a real film also absorbs with a phonon's help, as silicon does, and could be far more efficient."]}, "run_times": {"this_property": ["HSE06 single point with band energies (16 atoms, 36 k-points, bands at 5 k-points, spin-polarised): 70 s on 16 vCPUs (Intel Xeon).", "r²SCAN+U+rVV10 single point with independent-particle optics (16 atoms, 160 k-points, 40-point k-mesh for the optics, 162 bands, k·p interpolation between the k-points, spin-polarised): 75 s on 16 vCPUs (Intel Xeon).", "r²SCAN+U+rVV10 single point with independent-particle optics (16 atoms, 160 k-points, 1 k-point for the optics, 44 empty bands, spin-polarised): 57 s on 16 vCPUs (AMD EPYC).", "Together these used 54 vCPU-minutes."]}}